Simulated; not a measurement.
{"formula": "Cs2BaCu2H6", "space_group": "C2/m", "property": "relaxed structure and formation energy", "method": {"name": "r²SCAN", "program": "dft", "known_error": "On compounds other than oxides and halides in our tests, it missed measured formation enthalpies by 0.06 eV per atom and volumes by 1.6% on average. Its competing phases and elements may have used any of our builds. Put on one zero, their energies agreed within 0.13 meV per atom in nine of ten, but about one magnetic run in fifty ended in another state."}, "notes": ["The hull is built from a list of measured and predicted phases of these elements, in the same method. Most of those were relaxed by a learned potential and then loosely by DFT, which in a few left the potential's cell as it was.", "In our tests the cohesive energies of 22 transition metals missed by 0.4 eV per atom on average, and a compound carries its elements' errors in proportion.", "The formation energy leaves out zero-point energy, which matters with so much hydrogen.", "A label such as H1 counts that element's sites, in the structure's order.", "The formation energy is relative to bcc Cs, bcc Ba, fcc Cu and H₂ molecules.", "Our list of phases has no other structure of this formula, so none was compared.", "The gap in r²SCAN is typically 20 to 30% too narrow, by our tests."], "values": {"formation_energy_eV_per_atom": -0.223, "energy_above_hull_meV_per_atom": 101, "cohesive_energy_eV_per_atom": 2.51, "band_gap_eV": 1.47, "gap_is_direct": true, "least_direct_gap_eV": 1.47, "density_g_per_cm3": 3.88, "volume_Å3_per_atom": 20.88, "magnetic_order": "none", "dimensions_of_bonding": 3, "is_polar": false, "nearest_neighbours_Å": {"Cu–H": 1.59, "Ba–H": 2.62, "Cs–H": 3.12}, "neighbours": {"Cs": "8 H at 3.12 to 3.33 Å", "Ba": "6 H (4 at 2.62 and 2 at 2.71 Å) [BaH₆ octahedron, angles 75 to 105°]", "Cu": "3 H (1 at 1.59 and 2 at 1.60 Å) [CuH₃ trigonal plane]", "H1": "1 Cu at 1.59 Å, 1 Ba at 2.71 Å and 2 Cs at 3.33 Å", "H2": "1 Cu at 1.60 Å, 1 Ba at 2.62 Å and 3 Cs (1 at 3.12, 1 at 3.14 and 1 at 3.18 Å)"}, "shortest_distances_of_other_pairs_Å": {"Cs–Cu": 3.61, "Ba–Cu": 3.68, "Cu–Cu": 3.89, "Cs–Cs": 3.94}, "lowest_mixture_of_other_formulas": [{"formula": "CsCuH2", "space_group": "C2/c", "share_of_atoms": 0.727, "formation_energy_eV_per_atom": -0.206, "structure_is_from": "our own calculations"}, {"formula": "BaH2", "space_group": "Pnma", "share_of_atoms": 0.273, "formation_energy_eV_per_atom": -0.637, "structure_is_from": "the Materials Project"}], "energy_above_that_mixture_meV_per_atom": 101}, "structure": {"cell": {"a": 10.748, "b": 5.929, "c": 7.868, "beta": 113.59}, "sites": [["Cs", "4i", 0.1981, 0, 0.6422], ["Ba", "2a", 0, 0, 0], ["Cu", "4i", 0.4373, 0, 0.231], ["H", "4i", 0.2756, 0, 0.1537], ["H", "8j", 0.0229, 0.2703, 0.2752]], "relaxed_in": "r²SCAN", "before_relaxation": {"source": "a calculated one from the Alexandria database", "space_group": "C2/m", "cell": {"a": 10.826, "b": 5.916, "c": 8.148, "beta": 114.12}, "sites": [["Cs", "4i", 0.1966, 0, 0.6421], ["Ba", "2a", 0, 0, 0], ["Cu", "4i", 0.4368, 0, 0.2277], ["H", "4i", 0.2745, 0, 0.1572], ["H", "8j", 0.025, 0.269, 0.2707]]}}, "notes_on_the_results": {"notes": ["DFT reaches this structure both by itself and after a learned potential has taken the relaxation's first steps. No distortion of lower symmetry was looked for, except any that an order of spins or orbitals brings, so the crystal may be unstable against one.", "Through its 6 H, Ba shares corners with 6 Cu. Through its 3 H, Cu shares corners with 3 Ba. That count leaves out Cs.", "No moments survive from a start with parallel spins.", "The band gap is direct, at a point near k = (0.68, 0, 0.06). The valence bands are as high at the zone-boundary point k = (1, 0, 0), to within 0.01 eV. Here k is in the reciprocal axes of the conventional cell."]}, "run_times": {"relaxation_and_ground_state": ["The learned potential PET-MAD, first guess at the structure, which DFT may not use (11 atoms): 19 s on 4 vCPUs (AMD EPYC).", "r²SCAN single point, 3 runs (11 atoms): from 16 s (48 k-points, spin-polarised) to 21 s (200 k-points) on 4 vCPUs (Intel Xeon), summing to 55 s.", "r²SCAN relaxation, 2 runs (11 atoms): 13 s (30 k-points, 4 steps) and 24 s (48 k-points, 8 steps) on 4 vCPUs (Intel Xeon).", "r²SCAN single point with band energies (11 atoms, 48 k-points, bands at 106 k-points): 8 s on 16 vCPUs (Intel Xeon).", "r²SCAN single point with band energies, 2 runs (11 atoms, 48 k-points): 12 s (bands at 22 k-points) and 13 s (bands at 38 k-points) on 4 vCPUs (Intel Xeon).", "Together these used 11 vCPU-minutes."]}}